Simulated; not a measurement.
{"formula": "Ca5Ti2N6", "space_group": "C2/c", "property": "spin–orbit splittings at the band edges", "method": {"name": "r²SCAN with spin–orbit coupling", "program": "dft", "known_error": "In our tests on 11 semiconductors with no atom heavier than tellurium, r²SCAN's split-off energies were typically 5% under the measured ones (in Carrier and Wei, arXiv:cond-mat/0403409), while its gaps are usually too narrow, and its spin splittings have had only one test against measurement (Sakano et al., arXiv:1205.3005)."}, "notes": ["The bands, and so the gap, were made self-consistent with spin–orbit coupling, with no atom moved.", "The crystal has an inversion, which with time reversal keeps every level twofold, so no band's spins are split.", "Coordinates of k are in the reciprocal axes of the conventional cell.", "The remaining notes are on the crystal's structure and ground state.", "The gap in r²SCAN is typically 20 to 30% too narrow, by our tests."], "structure": {"cell": {"a": 10.241, "b": 6.499, "c": 12.826, "beta": 103.5}, "sites": [["Ca", "4e", 0, 0.158, 0.25], ["Ca", "8f", 0.0282, 0.2439, 0.0069], ["Ca", "8f", 0.1564, 0.3526, 0.7258], ["Ti", "8f", 0.2254, 0.41, 0.4313], ["N", "8f", 0.0499, 0.4908, 0.8761], ["N", "8f", 0.1427, 0.0009, 0.6425], ["N", "8f", 0.2102, 0.1151, 0.4144]], "relaxed_in": "r²SCAN", "starting_structure": "a calculated one from the Materials Project"}, "values": {"r²SCAN_gap_without_the_coupling_eV": 2.19, "r²SCAN_gap_with_the_coupling_eV": 2.19, "valence_top_at": "near k = (0.27, 0.01, −0.52)", "conduction_bottom_at": "Γ", "valence_spin_splitting_meV": 0, "valence_spin_splitting_coefficient_α_eV_Å": 0, "conduction_spin_splitting_meV": 0, "conduction_spin_splitting_coefficient_α_eV_Å": 0}, "ground_state": {"method": "r²SCAN", "program": "dft", "energy_above_hull_meV_per_atom": 71, "magnetic_order": "none"}, "notes_on_the_results": {"notes": ["Without the coupling, neither edge is a threefold level that lies clear of the other bands, so no split-off energy is given.", "The remaining notes are on the crystal's structure and ground state.", "Another structure of this formula, one built by analogy with a form of Ba₅Ti₂N₆, in space group P-1, lies 61 meV per atom below the crystal."]}, "run_times": {"this_property": ["r²SCAN+SOC single point with band energies (26 atoms, 24 k-points, with a search for the band edges over many further k-points): 36 s on 16 vCPUs (AMD EPYC)."]}}